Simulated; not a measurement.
{"formula": "MgZr2Ru5B2", "space_group": "P4/mbm", "property": "plasma frequency and Fermi velocity", "method": {"name": "r²SCAN", "program": "The DFT code and BoltzTraP2 26.3.1", "known_error": "In our tests on 28 metals, its plasma frequencies missed the measured ones by 13% in the median and were mostly too high, most of all in the magnets Fe and FeSn, at 1.7 and 2.6 times the measured."}, "notes": ["BoltzTraP2 interpolated the bands from 539 irreducible k-points. The sums over the Fermi surface are at 300 K, without spin–orbit coupling. The plasma frequency is Drude's, unscreened. All electrons are taken to have one mean free path λ, which isn't calculated. Correlations that make electrons heavier are left out."], "structure": {"cell": {"a": 9.368, "c": 3.103}, "sites": [["Mg", "2a", 0, 0, 0], ["Zr", "4g", 0.1752, 0.6752, 0], ["Ru", "2c", 0, 0.5, 0.5], ["Ru", "8j", 0.072, 0.2193, 0.5], ["B", "4g", 0.3748, 0.8748, 0]], "relaxed_in": "r²SCAN", "starting_structure": "a calculated one from the Alexandria database"}, "values": {"plasma_frequency_eV": 3.27, "rms_fermi_velocity_1e5_m_per_s": 2.7, "resistivity_times_mean_free_path_1e-16_ohm_m2": 13.9, "lowest_plasma_frequency_eV": 2.4, "highest_plasma_frequency_eV": 4.53, "resistivity_times_mean_free_path_along_best_axis_1e-16_ohm_m2": 8.33, "resistivity_times_mean_free_path_along_worst_axis_1e-16_ohm_m2": 21.0}, "ground_state": {"method": "r²SCAN", "program": "dft", "energy_above_hull_meV_per_atom": 17, "magnetic_order": "none"}, "notes_on_the_results": {"notes": ["The plasma frequency is 2.40 eV in the ab plane and 4.53 along c, with a root mean square of 3.27. On their own k-mesh, these sums have 0.76 states per eV and atom at the Fermi level.", "The resistivity times λ is 21.0 × 10⁻¹⁶ Ω m² in the ab plane and 8.33 along c, with a harmonic mean of 13.9."]}, "run_times": {"this_property": ["r²SCAN single point with band energies, 7 runs (20 atoms, 162 k-points): from 13 s (bands at 45 k-points) to 58 s (bands at 320 k-points) on 16 vCPUs, summing to 3.5 min.", "BoltzTraP2, band interpolation and Boltzmann transport, 4 runs (20 atoms, 15 bands): from 3 s (45 irreducible k-points) to 5 s (539 irreducible k-points) on 4 vCPUs (AMD EPYC), summing to 14 s.", "Together these used 57 vCPU-minutes."]}}